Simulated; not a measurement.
{"formula": "Mn2Cr3O12", "space_group": "P2_1/c", "property": "effective masses", "method": {"name": "r²SCAN+U without spin–orbit coupling or phonons, as the bare bands' conductivity masses, averaged over each edge's carriers at 300 K", "program": "The DFT code and BoltzTraP2 26.3.1"}, "notes": ["A carrier's mass is the harmonic mean over directions.", "The distance to the next band is the least at one k-point, among the states within 0.1 eV of the edge.", "The moments are held in their order, which a real crystal may have lost at 300 K. Another order, even of nearly the same energy, can halve or double a heavy mass.", "Values are capped at 50 mₑ. A heavier mass is only rough, and the interpolation's noise can make it far too light.", "These masses can depend strongly on the U, and with the same U two codes differed by a quarter in one of our tests. Real carriers in such a crystal may hop as small polarons, which are left out.", "The remaining notes are on the crystal's structure and ground state.", "In our tests on oxides, the gap in r²SCAN with a U missed measured ones by 0.5 eV on average, and was about as often too wide as too narrow.", "r²SCAN+U can choose the wrong magnetic order, or give one to a crystal that really has none."], "caution": "Some of these results are doubtful; see the notes after them.", "structure": {"cell": {"a": 8.825, "b": 8.979, "c": 14.661, "beta": 125.59}, "sites": [["Mn", "4e", 0.1256, 0.0333, 0.379], ["Mn", "4e", 0.3754, 0.0262, 0.1186], ["Cr", "4e", 0.0161, 0.6169, 0.639], ["Cr", "4e", 0.2647, 0.1232, 0.6495], ["Cr", "4e", 0.4374, 0.7473, 0.9876], ["O", "4e", 0.0108, 0.714, 0.1821], ["O", "4e", 0.1047, 0.003, 0.2437], ["O", "4e", 0.1359, 0.0806, 0.69], ["O", "4e", 0.1548, 0.0745, 0.5175], ["O", "4e", 0.1448, 0.6139, 0.5946], ["O", "4e", 0.2001, 0.0686, 0.962], ["O", "4e", 0.2386, 0.6541, 0.9315], ["O", "4e", 0.2983, 0.1938, 0.1611], ["O", "4e", 0.3886, 0.1342, 0.4528], ["O", "4e", 0.4651, 0.0311, 0.7259], ["O", "4e", 0.4307, 0.6618, 0.3898], ["O", "4e", 0.4651, 0.6395, 0.5864]], "relaxed_in": "r²SCAN+U (U = 1.7 eV on Mn and 1 eV on Cr)", "starting_structure": "a calculated one from the Materials Project"}, "values": {"electron_mass_mₑ": 32, "electron_masses_by_direction_mₑ": {"normal to the ab plane": 12, "along a": "over 50", "along b": "over 50"}, "electron_density_of_states_mass_mₑ": 11, "effective_density_of_conduction_states_at_300_K_per_cm3": 9.2e+20, "distance_to_the_next_conduction_band_of_its_spin_eV": 0.0, "hole_mass_mₑ": 34, "hole_masses_by_direction_mₑ": {"at 8° from [10−1]": 14, "at 25° from [101]": "over 50", "along b": "over 50"}, "hole_density_of_states_mass_mₑ": 12, "effective_density_of_valence_states_at_300_K_per_cm3": 1e+21, "distance_to_the_next_valence_band_of_its_spin_eV": 0.0}, "ground_state": {"method": "r²SCAN+U", "program": "dft", "energy_above_hull_meV_per_atom": 35, "magnetic_order": "antiferromagnetic"}, "notes_on_the_results": {"notes": ["Electrons: 12.0 mₑ normal to the ab plane, 140 along a and 260 along b, with a harmonic mean of 31.9. Their density-of-states mass, with all bands and valleys, is 11.1 mₑ. At the edge's own wavevector, the next band of its spin lies 0.01 eV higher. Among the states within 0.1 eV of the edge, that vertical distance falls to zero.", "Holes: 14.5 mₑ at 8° from [10−1], 51 at 25° from [101] and 1700 along b, with a harmonic mean of 33.7. Their density-of-states mass, with all bands and valleys, is 11.6 mₑ. Two bands of one spin meet at the edge, to within 5 meV.", "The gap of these bands, 1.15 eV, is well under HSE06's, 2.38, but HSE06 can overstate the gaps of such compounds, so either may be the nearer.", "The magnetic cell is twice as large as the crystal's primitive cell. That folds the bands, so the next band can be the same one, brought from another wavevector."], "on_the_method": {"known_error": "We have no test on magnets or on bands as narrow as its electrons' and holes', whose masses depend strongly on the functional and the U, and whose real carriers often hop as small polarons."}}, "run_times": {"this_property": ["r²SCAN+U single point with band energies, 12 runs (136 atoms, 36 k-points, spin-polarised): from 6.2 min (bands at 2 k-points) to 38 min (bands at 80 k-points) on 16 vCPUs (Intel Xeon), summing to 5.7 h.", "BoltzTraP2, band interpolation and Boltzmann transport (136 atoms, 32 bands, 90 irreducible k-points): 4 s on 4 vCPUs (AMD EPYC).", "Together these used 92 vCPU-hours."]}}